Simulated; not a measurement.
{"formula": "FeIr", "space_group": "I4_1/amd", "property": "relaxed structure and formation energy", "method": {"name": "r²SCAN", "program": "dft", "known_error": "On magnetic metals in our tests, it missed measured formation enthalpies by 0.08 eV per atom and volumes by 2% on average. Its competing phases and elements may have used any of our builds. Put on one zero, their energies agreed within 0.13 meV per atom in nine of ten, but about one magnetic run in fifty ended in another state."}, "notes": ["A learned potential took the relaxation's first steps, and DFT finished it. No distortion of lower symmetry was looked for, except any that an order of spins or orbitals brings, so the crystal may be unstable against one.", "The values with spin–orbit coupling rest on a further run, with no atom moved and the spins started along c. All the others leave it out.", "The hull is built from a list of measured and predicted phases of these elements, in the same method. Most of those were relaxed by a learned potential and then loosely by DFT, which in a few left the potential's cell as it was.", "In our tests the cohesive energies of 22 transition metals missed by 0.4 eV per atom on average, and a compound carries its elements' errors in proportion.", "The states at the Fermi level are averaged over about 0.1 eV.", "The formation energy is relative to ferromagnetic bcc Fe and fcc Ir.", "r²SCAN puts the magnetic metals Cr, Fe and Co too low in energy beside many of their compounds, so one that has been made can seem unstable, most of all where that element is among its competing phases. In our tests, the formation energies of CoSb, Co₂P, Zr₂Co, HfCo₂, FeGe, FeSi and Cr₃Si lay about 0.1 to 0.2 eV per atom above measured ones, but those of Pt's alloys with Cr or Fe (CrPt₃, FePt, FePt₃ and Fe₃Pt) lay about as far below.", "r²SCAN can give a metal moments that are too large, or that the real one lacks, and can choose the wrong order."], "caution": "Some of these results are doubtful; see the notes after them.", "structure": {"origin_choice": 2, "cell": {"a": 3.683, "c": 7.801}, "sites": [["Fe", "4a", 0, 0.75, 0.125], ["Ir", "4b", 0, 0.25, 0.375]], "relaxed_in": "r²SCAN", "before_relaxation": {"source": "a calculated one from the Alexandria database", "space_group": "I4_1/amd", "origin_choice": 2, "cell": {"a": 3.713, "c": 7.616}, "sites": [["Fe", "4a", 0, 0.75, 0.125], ["Ir", "4b", 0, 0.25, 0.375]]}}, "values": {"formation_energy_eV_per_atom": -0.096, "energy_above_hull_meV_per_atom": 104, "cohesive_energy_eV_per_atom": 5.99, "band_gap_eV": 0.0, "states_at_fermi_level_per_eV_per_atom": 0.69, "unenhanced_sommerfeld_coefficient_mJ_per_K2_per_mol_of_atoms": 1.62, "density_g_per_cm3": 15.57, "volume_Å3_per_atom": 13.23, "magnetic_order": "antiferromagnetic", "kind_of_order_is_decided_in_this_method": true, "net_moment_μB_per_formula_unit": 0.0, "formation_energy_with_spin_orbit_eV_per_atom": -0.098, "band_gap_with_spin_orbit_eV": 0.0, "states_at_fermi_level_with_spin_orbit_per_eV_per_atom": 0.71, "dimensions_of_bonding": 3, "is_polar": false, "nearest_neighbours_Å": {"Fe–Ir": 2.6}, "neighbours": {"Fe": "8 Ir (4 at 2.60 and 4 at 2.68 Å) and 4 Fe at 2.68 Å [cuboctahedron]", "Ir": "8 Fe (4 at 2.60 and 4 at 2.68 Å) and 4 Ir at 2.68 Å [cuboctahedron]"}, "lowest_mixture_of_other_formulas": [{"formula": "Fe9Ir7", "space_group": "Pm-3m", "share_of_atoms": 0.8, "formation_energy_eV_per_atom": -0.153, "structure_is_by_analogy": true}, {"formula": "FeIr3", "space_group": "I4/mmm", "share_of_atoms": 0.2, "formation_energy_eV_per_atom": -0.099, "structure_is_from": "the Materials Project"}], "energy_above_that_mixture_meV_per_atom": 46}, "notes_on_the_results": {"notes": ["The crystal lies 104 meV per atom above another structure of this formula, one built by analogy with a form of FeRh, in space group Pm-3m. That structure has a formation energy of −0.200 eV per atom and 13.4 Å³ per atom, and is listed with 2 atoms in its primitive cell. On its own mesh of k-points, that structure's gap is zero in r²SCAN.", "In its magnetic order, a distortion strains the crystal by up to 1.1% and shifts atoms by up to 0.02 Å, which is averaged out in the structure that is given."]}, "run_times": {"relaxation_and_ground_state": ["The learned potential PET-OMat, first guess at the structure, which DFT may not use (4 atoms): 17 s on 4 vCPUs (Intel Xeon).", "r²SCAN single point, 6 runs: from 3 s (4 atoms, 864 k-points, light settings) to 11 s (8 atoms, 432 k-points, spin-polarised, light settings) on 4 vCPUs, summing to 35 s.", "r²SCAN single point, 7 runs (spin-polarised): from 6 s (8 atoms, 512 k-points, light settings) to 23 s (8 atoms, 882 k-points) on 16 vCPUs, summing to 1.7 min.", "r²SCAN relaxation (4 atoms, 800 k-points, spin-polarised, 6 steps): 8 s on 4 vCPUs (AMD EPYC).", "r²SCAN relaxation, 3 runs (spin-polarised): from 10 s (4 atoms, 3,888 k-points, 5 steps) to 11 s (8 atoms, 400 k-points, 5 steps) on 16 vCPUs, summing to 31 s.", "r²SCAN single point with band energies (8 atoms, 882 k-points, bands at 588 k-points, spin-polarised): 26 s on 16 vCPUs (Intel Xeon).", "r²SCAN single point with density of states (8 atoms, 192 k-points, 1,536-point k-mesh for the density of states, spin-polarised): 10 s on 16 vCPUs (Intel Xeon).", "r²SCAN+SOC single point with density of states (8 atoms, 192 k-points, 1,536-point k-mesh for the density of states): 32 s on 16 vCPUs (AMD EPYC).", "Together these used 57 vCPU-minutes."]}}